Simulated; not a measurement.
{"fragment": "HF", "formula": "HF", "face": "ε-TaN(10-11)", "about": "Part of a network of reactions for the thermal atomic layer deposition of TaN on itself. The slab was cut from the crystal at rev-vdW-DF2's lattice (a = 5.210, c = 2.913 Å), and is 9.2 Å thick, with its lowest 58% of atoms held and N outermost. In rev-vdW-DF2 it had the lowest surface energy of 12 endings with the film's own formula, of 4 low-index faces that aren't polar, each in its smallest cell. In rev-vdW-DF2's tests of this slab with Cl, CO and an adatom, a finer k-mesh than the energies' moved an energy of adsorption by up to 0.02 eV (0.7%), a wider cell (where the site was the same) by 0.006 eV (0.3%), and more held layers by 0.03 eV (1.1%), where the percentages are of those energies' mean size. Vibrations are taken on a rigid slab, so by the reduced mass the stretch of a bond to one of its N, other than H's, can be a quarter or more too low. The film is taken to be this form of the crystal, though it may grow in another, or be amorphous.", "method": "Plane-wave PAW DFT. rev-vdW-DF2 made the structures and vibrations, from starts that learned potentials proposed, and r²SCAN+rVV10, optB88-vdW and RPBE are single points on those structures. optB88-vdW is close kin to rev-vdW-DF2, so their agreement shows little, and RPBE has no dispersion, so it binds large fragments too weakly. A star marks what is adsorbed. Each fragment is alone in its cell on a clean face, where a film that grows is crowded and rough. Energies are electronic, with no zero-point energy unless they say so. The slab is Ta48N48, with its lowest 56 atoms held, in a cell of 1.12 nm² by 25 Å, with a dipole correction. Its k-mesh is 2×2 shifted for structures and 3×3 shifted for energies, which are extrapolated from a Gaussian smearing of 0.2 eV. Each energy had a search for lower electronic states. rev-vdW-DF2's also tested for a magnet, and the other methods have spin only where it found one. Free molecules and solids were relaxed in rev-vdW-DF2 too, in cells and meshes of their own, and each method has one cutoff for them and the slab. Atoms count as bonded within 1.22 times the sum of their covalent radii plus 0.1 Å, and hollows of different stacking aren't told apart. Wavenumbers are with the slab held still, so by the reduced mass the stretch of a bond to one of its atoms is too low, by up to about half where that atom is much the lighter.", "search": "The learned potential PET-MAD relaxed 32 starts, which were made by docking it at random sites. It then tried 16 changes to the lowest. Another learned potential relaxed 48 more starts. DFT relaxed 4 of the proposed structures.", "known_errors": ["Against 9 binding energies of H, O and small molecules on Ru, Rh and Ir, derived from measurements, the mean absolute error was 0.33 eV (29% of the mean size) in rev-vdW-DF2, 0.49 (43%) in r²SCAN+rVV10, 0.33 (29%) in optB88-vdW and 0.29 (25%) in RPBE. In rev-vdW-DF2, all of them were too strong. RPBE's error is mostly that of NH₃ and two alkanes, which it binds too weakly or not at all. In rev-vdW-DF2, 7 differences between them of over 0.2 eV (0.61 on average) were 25% off, and 100% had the right sign. So rev-vdW-DF2 missed our pass mark (0.2 eV and 25%, with differences under 50% off and 85% right in sign). Trends between faces are barely tested. No measured case had a halogen, a precursor or a large ligand, or was on Mo or a compound.", "A random 75 early fragments were searched again, about three times as hard and from another seed. In rev-vdW-DF2 that found a state over 0.1 eV lower (3% of a mean formation energy) in 6 of them, by at most 0.8 eV. The larger ones among them had had about 50 to 65 starts on PET-MAD, where later ones have 112."], "first_starts_that_became_something_else_on_PET-MAD": {"F* + H*": 29}, "outcome": "No minimum was found in which it stays whole. In rev-vdW-DF2 the lowest of its starts relaxed to F* + H*.", "run_times": ["a search for a fragment's poses with the learned potential PET-MAD (98 atoms): 301 s on 16 vCPUs (Intel Xeon).", "relaxations with a learned potential, and not DFT (98 atoms): 12 s on one shared H100.", "rev-vdW-DF2 relaxation of a slab, 5 runs (96 to 98 atoms): 72 to 262 s each on 16 vCPUs (AMD EPYC).", "rev-vdW-DF2 single point on a slab, with a search for lower electronic states, 2 runs (96 atoms): 51 to 1,028 s each on 16 vCPUs (Intel Xeon).", "r²SCAN+rVV10 single point on a slab, with a search for lower electronic states (96 atoms): 514 s on 16 vCPUs (Intel Xeon).", "optB88-vdW single point on a slab, with a search for lower electronic states (96 atoms): 78 s on 16 vCPUs (AMD EPYC).", "RPBE single point on a slab, with a search for lower electronic states (96 atoms): 153 s on 16 vCPUs (Intel Xeon)."]}